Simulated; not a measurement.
{"formula": "Zn2TiO4", "space_group": "Fd-3m", "property": "refractive index and optical absorption", "method": {"name": "r²SCAN by independent particles, moved to HSE06's gap, without excitons, local fields, phonons or spin–orbit coupling", "program": "dft", "known_error": "In our tests on 54 crystals with direct gaps over 1.2 eV, it missed the refractive index measured below the gap by 3% on average, while Abbe numbers were about a quarter too high, and absorption near the edge was often only half the measured."}, "notes": ["The onsets share the error of HSE06's gap. In our tests on 35 oxides of early transition metals to which it gave over 4 eV, HSE06's gap was always wider than the measured one, mostly an edge of absorption, by 1.0 eV on average.", "The remaining notes are on the crystal's structure and ground state.", "In a wide-gap oxide of Ti, V, Nb, Ta, Mo or W, the gap in r²SCAN is typically 0 to 15% below the measured edge of absorption, by our tests."], "caution": "The crystal's structure or ground state is in some doubt; see the notes after the results.", "structure": {"origin_choice": 2, "cell": {"a": 8.436}, "sites": [["Zn", "16c", 0, 0, 0], ["Ti", "8b", 0.375, 0.375, 0.375], ["O", "32e", 0.2491, 0.2491, 0.2491]], "relaxed_in": "r²SCAN", "starting_structure": "a calculated one from the Open Quantum Materials Database"}, "values": {"refractive_index_at_long_wavelengths": 2.06, "electronic_permittivity": 4.25, "refractive_index_at_589_nm": 2.11, "abbe_number": 33, "onset_of_direct_absorption_at_1_per_μm_eV": 5.33, "onset_above_band_gap_eV": 0.18, "onset_of_direct_absorption_at_10_per_μm_eV": 5.45, "direct_absorption_at_589_nm_per_μm": 0, "efficiency_of_an_ideal_solar_cell_0.5_μm_thick_by_direct_absorption_percent": 0.0}, "measured": ["Measured: refractive index 2.17 (at 589 nm)."], "ground_state": {"method": "r²SCAN", "program": "dft", "energy_above_hull_meV_per_atom": 52, "magnetic_order": "none"}, "notes_on_the_results": {"notes": ["Every transition is moved up by 1.33 eV, which makes the least direct gap 5.33 eV, as in HSE06. The band gap in HSE06 is 5.16 eV, and without phonons nothing is absorbed between the two.", "The transition across r²SCAN's least direct gap, at Γ, is weak: its Kane energy 2|p|²/m is 0.88 eV, as a mean over polarisations. Several states lie at each end, and the Kane energy is summed over those at one end. The first transition at that point whose mean Kane energy is 1 eV or more lies 1.55 eV higher.", "Up to 12 eV, the mean ε₂, smoothed by 0.1 eV, has peaks of 3.7 at 5.9 eV, 8.6 at 7.4 eV and 3.8 at 10.1 eV.", "The remaining notes are on the crystal's structure and ground state.", "Another structure of this formula, a measured one (COD 1544334) in space group P4_322, lies 39 meV per atom below the crystal."]}, "run_times": {"this_property": ["HSE06 single point with band energies (14 atoms, 4×4×4 k-mesh, bands at 3 k-points): 18 s on 16 vCPUs (AMD EPYC).", "r²SCAN single point with independent-particle optics, 2 runs (14 atoms, 5×5×5 k-mesh): 7 s (1 k-point for the optics, 33 empty bands) and 64 s (46 empty bands, k·p interpolation between the k-points) on 4 vCPUs (AMD EPYC).", "Together these used 9.5 vCPU-minutes."]}}